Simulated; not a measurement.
{"formula": "Ca12Pd6Bi", "space_group": "Im-3", "property": "Bader charges", "method": {"name": "r²SCAN, with Bader's analysis of the density", "program": "our DFT code", "known_error": "In our tests on over 100 crystals, our DFT code's and VASP's mean charges of an element differed by 0.01 e in the median, and by about 0.3 e at most, in perchlorates, where our DFT code's match a calculation with all the electrons."}, "notes": ["A Bader charge is not an oxidation state: in a salt it's usually smaller, and in an alloy it also counts how the atoms share the space.", "Our own script averages the atoms' charges, and gives any maximum of the density on a bond between two like atoms of a non-metal or metalloid to those atoms.", "Electrons between the atoms, as in an electride, count as an atom's unless the density has a maximum there.", "The values leave out spin–orbit coupling."], "values": {"mean_charges_e": {"Ca": 1.24, "Pd": -1.98, "Bi": -2.38}, "mean_basin_volumes_Å3": {"Ca": 17.9, "Pd": 41.6, "Bi": 68.4}, "electrons_outside_the_atoms_per_formula_unit": 0.65}, "structure": {"cell": {"a": 10.298}, "sites": [["Ca", "24g", 0, 0.1821, 0.3069], ["Pd", "12e", 0.1288, 0, 0.5], ["Bi", "2a", 0, 0, 0]], "relaxed_in": "r²SCAN", "starting_structure": "a calculated one from the Alexandria database"}, "ground_state": {"method": "r²SCAN", "program": "our DFT code", "energy_above_hull_meV_per_atom": 82, "magnetic_order": "none"}, "notes_on_the_results": {"notes": ["The density has maxima away from the nuclei, whose 0.65 electrons per formula unit belong to no atom.", "The basins leave out 2% of the cell, where the density is under 0.001 electrons per bohr³ or belongs to no atom."]}, "run_times": {"this_property": ["Our DFT code, r²SCAN single point with Bader charges (19 atoms, 6×6×6 k-mesh, spin-polarised): 1.7 min on 16 vCPUs (Intel Xeon)."]}}